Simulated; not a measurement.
{"formula": "IrTe2", "space_group": "C2/m", "property": "phonon-limited electrical resistivity", "method": {"name": "Harmonic phonons and their coupling to the electrons by linear response in PBEsol, with spin–orbit coupling, and then the Boltzmann equation, whose result our own script scales to the converged plasma energy", "program": "dft", "known_error": "In our tests on 16 heavy metals it gave 0.6 to 1.3 times the measured resistivities, and typically 0.85 times."}, "notes": ["The mesh of phonons stands for a supercell 12 Å wide. The electrons' smearing of 0.4 eV, with which the phonons were calculated, can hide a weak charge-density wave. For the sums over the Fermi surface, the phonons and their coupling were interpolated onto a much denser mesh.", "The resistivity that is given without an axis is the inverse of the conductivity's mean over directions, the mean free path is a mean too, and the plasma energy a root mean square.", "In our tests on 19 superconductors, which were without spin–orbit coupling, λ in PBEsol missed the value inferred from experiment by a factor of 1.4 on average.", "It's in PBEsol since we don't run r²SCAN's linear response with spin–orbit coupling."], "caution": "Some of these results are doubtful; see the notes after them.", "structure": {"cell": {"a": 20.057, "b": 4.028, "c": 5.405, "beta": 90.35}, "sites": [["Ir", "2a", 0, 0, 0], ["Ir", "4i", 0.3406, 0, 0.5025], ["Te", "4i", 0.1209, 0, 0.2132], ["Te", "4i", 0.2193, 0, 0.7376], ["Te", "4i", 0.4558, 0, 0.2785]], "relaxed_in": "r²SCAN", "starting_structure": "a calculated one from the Materials Project"}, "values": {"resistivity_300K_microohm_cm": 31, "principal_resistivity_300K_microohm_cm": [22, 25, 87], "directions_of_principal_resistivity": ["along b", "at 44° to a", "at 45° to c"], "resistivity_rise_300K_percent_per_K": 0.35, "resistivity_77K_microohm_cm": 5.3, "resistivity_of_8nm_wire_along_best_of_three_axes_300K_microohm_cm": 60, "current_weighted_mean_free_path_300K_nm": 19, "drude_lifetime_300K_fs": 38, "electronic_thermal_conductivity_by_wiedemann_franz_300K_W_per_m_K": 24, "plasma_energy_eV": 2.1, "principal_plasma_energy_eV": [1.2, 2.3, 2.4], "directions_of_principal_plasma_energy": ["at 45° to a", "along b", "at 45° to c"], "root_mean_square_fermi_speed_1e6_m_per_s": 0.47, "states_of_both_spins_at_fermi_level_per_eV_per_atom": 0.17, "electron_phonon_coupling_lambda": 0.11, "transport_electron_phonon_coupling": 0.11, "phonon_energy_below_which_half_of_the_transport_coupling_lies_meV": 14, "phonon_energy_below_which_half_of_the_resistivity_at_77K_lies_meV": 12}, "measured": ["Measured on IrTe2 (P-3m1): plasma energy 4.84 eV (single crystal, in the basal plane, 300 K, reflectance).", "Measured on IrTe2 (P-3m1): plasma energy 4.84 eV (roughly, in the basal plane, at 300 K, by optical reflectance, on a single crystal).", "Measured: resistivity 120 μΩ cm (polycrystal, 300 K, PPMS resistivity)."], "ground_state": {"method": "r²SCAN", "program": "dft", "energy_above_hull_meV_per_atom": 0, "magnetic_order": "none"}, "notes_on_the_results": {"notes": ["The values aren't for the structure given, but for the one to which it relaxes again in PBEsol without spin–orbit coupling, where its volume is 2.8% smaller and its cell's proportions change by 2%.", "In μΩ cm, the resistivity is 1207 times the transport coupling, λ_tr, over the square of the plasma energy in eV, times 0.97 for how fully 300 K excites the phonons, and times 1.00 for the rest: the current favours the states that scatter least, and the bands change within kT of the Fermi level. The rise with temperature and the value at 77 K are by Ziman's formula, which at 77 K lay 10 to 80% above the full Boltzmann equation in our tests.", "The wire is a square one along b, the best of three directions at right angles, whose walls scatter every electron diffusely. Wires in other directions may differ: in our two tests on cubic metals, they gave up to 7% more in NiAl, and about twice as much in ReO₃.", "The mean free path isn't scaled to the converged plasma energy, and its convergence with the mesh for the Fermi surface wasn't checked. With an eighth of the points on the mesh for the Fermi surface, the resistivity comes out within 1%, and the wire's differs by under 1%. The full mesh's density of states is within 3% of the converged one. The phonons' own mesh wasn't refined. The phonons were calculated directly at none of the wavevectors that would double the primitive cell, so an instability there could be missed."]}, "run_times": {"this_property": ["PBEsol single point, 2 runs (9 atoms): 8 s (48 k-points) and 40 s (450 k-points) on 4 vCPUs (Intel Xeon).", "PBEsol relaxation (9 atoms, 200 k-points, 8 steps): 18 s on 16 vCPUs (Intel Xeon).", "PBEsol+SOC DFPT electron–phonon coupling with its ground state, Boltzmann resistivity and Eliashberg equations (9 atoms, 243 k-points, 9-point q-mesh, 4,608-point fine k- and q-mesh): 2.9 h on 60 vCPUs (Intel Xeon).", "Together these used 171 vCPU-hours."]}}